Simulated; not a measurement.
{"formula": "Ir2SnSi2", "space_group": "I4/mmm", "property": "Mössbauer parameters", "of": {"nucleus": "193Ir"}, "method": {"name": "r²SCAN", "program": "dft", "known_error": "These runs use's own PAW data, which differ from the ground state's."}, "notes": ["Spin–orbit coupling is left out, which can move the gradients at and beside Ir and Sn. In our tests it moved some heavy elements' by next to nothing, and Bi's in Bi₂Se₃ by over half.", "The remaining notes are on the crystal's structure and ground state.", "r²SCAN puts grey tin, the reference for Sn, about 0.1 eV per atom too far below white tin, the metal (against the real difference in Mehl et al., arXiv:2010.07168). So a metal's formation energy can be about 0.1 eV too high for each Sn atom, as our fit to measured intermetallics also finds, with a wide scatter. That changes its energy above the hull only where elemental Sn is a competing phase."], "structure": {"cell": {"a": 3.717, "c": 11.832}, "sites": [["Ir", "4e", 0, 0, 0.3745], ["Sn", "2a", 0, 0, 0], ["Si", "4d", 0, 0.5, 0.25]], "relaxed_in": "r²SCAN", "starting_structure": "a calculated one from the Alexandria database"}, "values": {"sites": {"Ir": {"isomer_shift_mm_per_s": 0.9, "quadrupole_splitting_mm_per_s": -2.63, "Vzz_1e21_V_per_m2": -17.0, "asymmetry": 0, "Vzz_axis": "along c"}}}, "ground_state": {"method": "r²SCAN", "program": "dft", "energy_above_hull_meV_per_atom": 124, "magnetic_order": "none"}, "notes_on_the_results": {"notes": ["The parameters are for atoms at rest. Velocities are for the γ ray of 73 keV. The splitting has the sign of eQVzz, for the ground level's tabulated quadrupole moment Q of +751 mb (Stone, IAEA, INDC(NDS)-0833, 2021).", "By Löwdin's projections in the DFT code, Ir's d orbitals hold 8.14 electrons, and dxy + dx²−y² − (dxz + dyz)/2 − dz² is +0.08, with z along the axis of Vzz. These counts move charge from anions to cations, so they compare only between sites with like neighbours, and to about 0.03 electron. A positive imbalance makes Vzz more positive, but uneven p orbitals, which aren't counted, often outweigh it.", "The isomer shift is against Ir metal, from the density at the nucleus by a straight line that is fitted to the measured shifts of 7 sites. So few sites make the known error itself unsure, and five of them are complex ions, which we calculated in salts of our own choice."]}, "run_times": {"this_property": ["r²SCAN single point with electric field gradients (5 atoms, 6,561 k-points): 1.8 min on 4 vCPUs (Intel Xeon).", "r²SCAN single point with electric field gradients on a coarser k-mesh as a check (5 atoms, 2,304 k-points): 13 s on 4 vCPUs (Intel Xeon).", "r²SCAN single point (5 atoms, 1,125 k-points): 16 s on 4 vCPUs (Intel Xeon).", "Together these used 9.0 vCPU-minutes."]}}